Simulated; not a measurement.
{"material": "amorphous SiO₂/largely crystalline HfO₂ with an oxide layer of 75% C and 25% Lu", "family": "dipole layers between amorphous silica and largely crystalline hafnia", "design": {"dopant": "Lu", "codopant": "C", "share": 75}, "added_cations_1e14_per_cm2": {"C": 5.44, "Lu": 1.81}, "method": "Learned potentials made this structure. NEP89 quenched the two films, and PET-MAD relaxed them, and then, with every mass set to 25 u, melted the middle of the stack at 5000 K, held it at 3200 K for 4.5 ps, cooled it to 1400 K in 9 ps and then to 100 K, and relaxed it. r²SCAN at 500 eV (PAW, Γ point, dipole correction) then relaxed it for up to 12 steps, towards 0.12 eV/Å. Atoms tagged 0 stayed where the potentials put them, and those tagged 2 moved as one body. The undoped stacks' and crystalline oxides' values were calculated beforehand in the DFT code, with the same PAW files. A threshold shift is the vacuum step of a blank, which is the same stack with a layer of HfO₂, less this stack's. In trials with C alone, no chain of bonds joined the silica to the hafnia in 12 of 16 cells. The shift of such a cell is that of two separate faces with the oxide between them, and not of a bonded gate stack. About half of the carbon was free CO₂.", "check_against_measurements": "This method missed its check: for six elements, differences between mean shifts were 0.32 V off, where 0.25 was allowed and predicting no change gives 0.44. That supports a large change's direction, and not its size. The other quantities are unchecked. No measured shift was compared for C. No measured shift was compared for Lu.", "limits": "There is no silicon channel, gate metal or fixed charge, and the layer was put at the interface by hand. The potentials have no explicit long-range electrostatics. PET-MAD's energies favour large dipoles more than r²SCAN's do, so it probably exaggerates differences between layers. The slab's free faces can set its gap. The melt's height is fixed by an assumed volume for each oxide, which the added thickness mostly repeats.", "note": "This is one small glass. Its step scatters from glass to glass by 0.6 to 1.2 V, depending on the layer, so only the mean of many is a prediction. A state's shares are as the DFT code divides it among the atoms, and another division would give other shares.", "zero_of_the_shifts": "The blank only adds HfO₂ to HfO₂, which should shift nothing, yet its vacuum step lies 0.26 ± 0.05 V from that of the stack with no layer, for an unknown cause. So the zero of these shifts is unsure by about that much, and those from the blank were mostly more negative than the measured ones.", "threshold_shift_of_all_cells_V": {"mean": -0.466, "standard_error": 0.112, "cells": 119, "mean_from_the_stack_with_no_layer": -0.196}, "r2SCAN": {"vacuum_step_hafnia_less_silica_eV": -1.396, "slab_gap_eV": 4.41, "highest_filled_state_shares": {"O": 0.96, "Si": 0.0, "Hf": 0.04, "C": 0.0, "Lu": 0.0}, "lowest_empty_state_shares": {"O": 0.38, "Si": 0.0, "Hf": 0.61, "C": 0.0, "Lu": 0.0}, "threshold_shift_V": -0.531, "largest_force_left_eV_per_angstrom": 0.077, "dopants": {"C": {"effective_coordination_number": 2.43, "oxygen_bond_angstrom": 1.217, "share_of_its_oxygens_on_Si": 0.07, "share_of_its_oxygens_on_Hf": 0.33}, "Lu": {"effective_coordination_number": 5.41, "oxygen_bond_angstrom": 2.21, "share_of_its_oxygens_on_Si": 0.25, "share_of_its_oxygens_on_Hf": 0.5}}, "Si_O_Si_bridges": 45, "oxygens_on_one_Si": 6, "O_O_bonds": 0}, "structure_from_the_learned_potentials": {"cell_angstrom": [10.5, 10.5, 30.0], "elements": "O O O O Si O O Si Si Si O O Si O O O O Si Si O O O O O Si Si O Si O O O O O Si Si Si O Si Si Si Si O O O O O O Si O O O O O O O O O O Si Si Si O O Si O O Si O O O Si O O O O O Hf O O Hf O O O O Hf O O O O O O O Hf O Hf O Hf O O Hf O O Hf Hf Hf Hf O Hf Hf O O Hf O O Hf O O O O O O Hf Hf O Hf O O O O O Hf Hf Hf O O Hf O Hf O O Hf O O O C O O C O O O O C C O O O Lu O Lu O O C O O C O", "tags": "10110100000110001001000101100101011111111000110110010101111011101001000121111222212212211111221112221112111221121212212121112112121222221221122211111111111111111111111", "positions_angstrom": [[1.894, 5.895, 10.61], [8.428, 9.501, 7.477], [1.271, 2.405, 9.592], [3.192, 5.303, 12.817], [6.46, 1.243, 6.0], [10.292, 2.227, 13.951], [7.334, 5.438, 5.717], [0.918, 10.482, 6.514], [5.293, 10.36, 8.245], [8.407, 6.592, 6.176], [3.147, 2.494, 6.083], [0.9, 3.524, 11.956], [7.638, 8.197, 11.373], [2.041, 4.934, 6.054], [6.105, 4.55, 7.967], [6.341, 0.931, 7.593], [5.112, 10.335, 9.825], [0.314, 2.493, 8.327], [7.405, 8.448, 8.172], [1.982, 9.676, 10.209], [0.814, 1.424, 7.237], [8.409, 8.034, 5.345], [5.873, 8.886, 7.784], [4.552, 5.311, 10.186], [0.693, 5.272, 6.921], [5.301, 10.252, 11.435], [8.748, 8.899, 12.291], [3.574, 0.929, 6.129], [9.287, 2.164, 8.72], [5.351, 2.727, 9.658], [3.861, 0.274, 7.604], [3.861, 9.873, 12.096], [2.281, 0.068, 5.616], [0.659, 9.32, 9.341], [3.214, 5.114, 11.152], [2.79, 4.812, 14.321], [9.064, 4.295, 12.551], [0.578, 6.283, 9.708], [9.108, 1.193, 10.023], [10.013, 2.97, 12.548], [2.286, 10.158, 11.754], [7.872, 6.982, 7.668], [10.147, 10.115, 5.566], [5.003, 0.852, 5.33], [5.798, 1.319, 11.831], [0.171, 7.844, 9.816], [0.218, 3.897, 7.586], [6.521, 2.307, 10.69], [2.229, 1.277, 11.781], [9.927, 5.966, 6.15], [1.153, 6.205, 8.149], [7.72, 6.493, 11.528], [7.592, 0.254, 5.34], [1.187, 9.696, 12.8], [3.555, 4.084, 8.094], [7.517, 1.145, 10.12], [1.254, 4.556, 14.945], [7.366, 3.775, 10.836], [1.888, 2.62, 11.054], [6.264, 4.364, 6.335], [8.432, 5.046, 11.209], [9.974, 10.364, 9.784], [9.733, 5.382, 10.182], [4.898, 4.13, 9.008], [9.539, 1.725, 11.554], [6.743, 2.852, 5.886], [3.355, 4.049, 6.468], [3.189, 3.513, 10.956], [0.94, 9.397, 7.718], [4.732, 4.597, 5.78], [8.635, 9.6, 5.868], [7.671, 8.456, 9.762], [4.544, 9.501, 22.854], [8.685, 0.844, 20.988], [6.087, 8.253, 20.049], [0.147, 4.479, 17.362], [2.108, 2.235, 20.512], [7.312, 0.754, 24.614], [2.015, 9.499, 22.648], [0.772, 2.501, 24.236], [7.312, 7.757, 24.626], [8.262, 4.281, 20.999], [7.312, 4.25, 24.62], [4.869, 4.255, 24.662], [9.86, 1.062, 19.057], [4.869, 7.749, 24.665], [4.548, 2.503, 22.849], [0.243, 2.868, 20.074], [5.863, 2.956, 19.291], [5.246, 5.533, 20.142], [3.795, 10.108, 18.521], [8.554, 2.835, 15.888], [6.017, 2.502, 24.243], [9.791, 9.5, 22.857], [1.678, 5.792, 16.8], [1.415, 9.661, 16.869], [7.174, 2.25, 20.558], [4.87, 0.754, 24.665], [7.264, 6.01, 22.665], [6.016, 9.501, 24.246], [0.402, 5.879, 20.035], [2.974, 4.206, 20.889], [0.11, 2.972, 15.865], [0.767, 6.002, 24.239], [4.314, 4.212, 18.95], [2.277, 6.119, 20.506], [1.322, 0.605, 19.412], [3.429, 7.751, 23.134], [6.012, 6.002, 24.246], [8.441, 7.671, 21.023], [0.168, 1.568, 17.268], [8.676, 7.753, 23.147], [2.977, 2.544, 18.693], [7.262, 9.503, 22.661], [7.055, 6.191, 20.428], [4.546, 6.003, 22.846], [10.125, 4.255, 24.667], [6.935, 1.514, 16.546], [2.066, 7.755, 24.612], [7.923, 5.405, 18.74], [9.792, 6.005, 22.853], [9.664, 4.477, 19.383], [7.697, 9.459, 20.426], [3.433, 0.756, 21.06], [3.432, 4.253, 23.131], [8.818, 9.91, 18.858], [0.854, 7.55, 16.602], [2.019, 2.504, 22.648], [6.152, 0.402, 20.44], [2.066, 4.248, 24.605], [4.446, 9.598, 20.265], [3.434, 0.752, 23.131], [8.68, 4.254, 23.146], [10.126, 0.753, 24.665], [9.795, 2.505, 22.853], [0.771, 9.499, 24.238], [3.289, 7.848, 20.899], [8.683, 0.753, 23.143], [2.066, 0.749, 24.602], [5.112, 4.486, 17.271], [2.427, 0.764, 17.685], [2.016, 6.008, 22.652], [10.123, 7.75, 24.67], [7.268, 2.507, 22.659], [4.781, 9.681, 15.03], [6.688, 5.016, 15.213], [4.224, 1.769, 16.061], [0.719, 8.816, 16.233], [5.828, 9.877, 14.587], [9.159, 6.255, 14.878], [6.235, 8.965, 11.798], [0.174, 6.757, 13.201], [6.327, 6.091, 15.491], [7.941, 1.588, 15.797], [10.421, 9.093, 15.317], [3.563, 3.32, 14.557], [2.112, 2.155, 15.872], [9.812, 10.183, 13.526], [8.442, 2.598, 18.905], [6.955, 3.566, 17.417], [6.011, 7.164, 15.756], [3.198, 5.862, 15.477], [9.905, 6.511, 14.028], [2.713, 5.676, 18.516], [8.409, 0.713, 15.05], [3.349, 2.416, 15.498], [3.725, 9.48, 15.474]]}, "structure_after_r2SCAN": {"cell_angstrom": [10.5, 10.5, 30.0], "elements": "O O O O Si O O Si Si Si O O Si O O O O Si Si O O O O O Si Si O Si O O O O O Si Si Si O Si Si Si Si O O O O O O Si O O O O O O O O O O Si Si Si O O Si O O Si O O O Si O O O O O Hf O O Hf O O O O Hf O O O O O O O Hf O Hf O Hf O O Hf O O Hf Hf Hf Hf O Hf Hf O O Hf O O Hf O O O O O O Hf Hf O Hf O O O O O Hf Hf Hf O O Hf O Hf O O Hf O O O C O O C O O O O C C O O O Lu O Lu O O C O O C O", "tags": "10110100000110001001000101100101011111111000110110010101111011101001000121111222212212211111221112221112111221121212212121112112121222221221122211111111111111111111111", "positions_angstrom": [[1.928, 5.937, 10.544], [8.428, 9.501, 7.477], [1.339, 2.378, 9.531], [3.353, 5.47, 12.663], [6.46, 1.243, 6.0], [10.432, 2.243, 13.768], [7.334, 5.438, 5.717], [0.918, 10.482, 6.514], [5.293, 10.36, 8.245], [8.407, 6.592, 6.176], [3.147, 2.494, 6.083], [0.925, 3.57, 11.789], [7.648, 8.191, 11.35], [2.041, 4.934, 6.054], [6.105, 4.55, 7.967], [6.341, 0.931, 7.593], [5.123, 10.347, 9.824], [0.314, 2.493, 8.327], [7.405, 8.448, 8.172], [2.003, 9.716, 10.182], [0.814, 1.424, 7.237], [8.409, 8.034, 5.345], [5.873, 8.886, 7.784], [4.619, 5.38, 10.103], [0.693, 5.272, 6.921], [5.331, 10.257, 11.429], [8.782, 8.886, 12.234], [3.574, 0.929, 6.129], [9.287, 2.164, 8.72], [5.354, 2.729, 9.658], [3.861, 0.274, 7.604], [3.889, 9.872, 12.08], [2.281, 0.068, 5.616], [0.676, 9.329, 9.336], [3.278, 5.206, 11.042], [2.923, 5.009, 14.147], [9.11, 4.312, 12.489], [0.584, 6.304, 9.691], [9.094, 1.166, 9.981], [10.064, 3.0, 12.407], [2.334, 10.217, 11.712], [7.872, 6.982, 7.668], [10.147, 10.115, 5.566], [5.003, 0.852, 5.33], [5.826, 1.324, 11.828], [0.184, 7.862, 9.815], [0.218, 3.897, 7.586], [6.533, 2.306, 10.675], [2.36, 1.34, 11.716], [9.927, 5.966, 6.15], [1.153, 6.205, 8.149], [7.719, 6.49, 11.506], [7.592, 0.254, 5.34], [1.216, 9.799, 12.748], [3.555, 4.084, 8.094], [7.507, 1.13, 10.091], [1.373, 4.709, 14.682], [7.381, 3.769, 10.818], [1.971, 2.661, 10.968], [6.264, 4.364, 6.335], [8.439, 5.055, 11.165], [9.973, 10.35, 9.77], [9.736, 5.402, 10.144], [4.898, 4.13, 9.008], [9.547, 1.73, 11.484], [6.743, 2.852, 5.886], [3.355, 4.049, 6.468], [3.241, 3.598, 10.883], [0.94, 9.397, 7.718], [4.732, 4.597, 5.78], [8.635, 9.6, 5.868], [7.68, 8.463, 9.751], [4.629, 9.684, 22.412], [8.791, 1.014, 20.56], [6.197, 8.429, 19.612], [0.187, 4.664, 17.039], [2.216, 2.431, 20.085], [7.398, 0.938, 24.172], [2.1, 9.683, 22.206], [0.858, 2.685, 23.794], [7.398, 7.941, 24.183], [8.347, 4.47, 20.576], [7.398, 4.434, 24.178], [4.954, 4.439, 24.22], [9.974, 1.229, 18.69], [4.954, 7.933, 24.223], [4.633, 2.687, 22.407], [0.345, 3.06, 19.68], [5.961, 3.191, 18.905], [5.319, 5.762, 19.686], [3.917, 10.249, 18.116], [8.63, 3.026, 15.522], [6.103, 2.685, 23.8], [9.876, 9.684, 22.415], [1.675, 6.017, 16.504], [1.456, 9.85, 16.568], [7.271, 2.428, 20.119], [4.956, 0.937, 24.223], [7.349, 6.194, 22.223], [6.101, 9.684, 23.804], [0.51, 6.076, 19.615], [3.084, 4.396, 20.466], [0.195, 3.139, 15.577], [0.853, 6.185, 23.796], [4.404, 4.414, 18.504], [2.384, 6.314, 20.094], [1.439, 0.792, 19.032], [3.515, 7.935, 22.692], [6.097, 6.186, 23.804], [8.543, 7.853, 20.58], [0.253, 1.728, 16.907], [8.762, 7.937, 22.705], [3.072, 2.741, 18.271], [7.348, 9.686, 22.219], [7.128, 6.394, 19.996], [4.632, 6.187, 22.404], [10.21, 4.439, 24.225], [6.965, 1.773, 16.213], [2.151, 7.938, 24.17], [8.02, 5.596, 18.321], [9.878, 6.189, 22.411], [9.766, 4.665, 19.01], [7.808, 9.634, 19.977], [3.549, 0.948, 20.624], [3.518, 4.436, 22.688], [8.956, 10.07, 18.432], [0.814, 7.759, 16.432], [2.104, 2.688, 22.206], [6.266, 0.583, 20.0], [2.151, 4.432, 24.163], [4.561, 9.776, 19.865], [3.52, 0.935, 22.689], [8.766, 4.437, 22.703], [10.211, 0.937, 24.223], [9.88, 2.689, 22.411], [0.856, 9.683, 23.796], [3.396, 8.04, 20.471], [8.768, 0.936, 22.7], [2.151, 0.933, 24.16], [5.207, 4.679, 16.826], [2.565, 0.913, 17.298], [2.102, 6.192, 22.21], [10.209, 7.933, 24.227], [7.353, 2.691, 22.217], [4.774, 9.932, 14.788], [7.068, 5.356, 15.049], [4.281, 1.911, 15.853], [0.68, 9.011, 16.035], [5.828, 10.129, 14.363], [9.435, 6.512, 14.528], [6.254, 8.962, 11.787], [0.435, 6.865, 12.794], [6.581, 6.406, 15.237], [7.945, 1.818, 15.435], [10.309, 9.284, 15.188], [3.736, 3.552, 14.412], [2.193, 2.291, 15.498], [9.798, 10.326, 13.361], [8.548, 2.773, 18.502], [7.095, 3.852, 17.052], [6.142, 7.455, 15.405], [3.233, 6.132, 15.256], [10.168, 6.698, 13.646], [2.807, 5.849, 18.12], [8.325, 0.934, 14.648], [3.443, 2.586, 15.252], [3.707, 9.733, 15.214]]}, "run_times": ["melt and quench of 2 cells with the learned potential PET-MAD, 64 runs (167 atoms): 2,391 to 5,762 s each on 4 vCPUs (AMD EPYC, Intel Xeon).", "r²SCAN relaxation, 122 runs (167 atoms): 195 to 1,183 s each on 16 vCPUs (AMD EPYC, Intel Xeon).", "HSE06 single point, 4 runs (167 atoms): 502 to 599 s each on 16 vCPUs (AMD EPYC).", "r²SCAN relaxation (167 atoms): 534 s on 16 vCPUs (AMD EPYC)."]}